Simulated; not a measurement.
{"formula": "PtCu2Zn6", "space_group": "P-3m1", "property": "optical response and colour of a metal", "method": {"name": "r²SCAN", "program": "dft", "known_error": "In our tests on 21 metals, its reflectance near 633 nm missed the measured one by 4 percentage points in the median, but by 19 to 28 in copper, TiN and AuAl₂, and in an earlier test by 38 in VN."}, "notes": ["The spectrum is that of independent particles, without local fields or spin–orbit coupling. The free electrons' damping isn't calculated, but taken as 0.1 eV. The transitions between bands are smeared by 0.1 eV, and their lifetimes, which would smooth peaks and dips, are left out.", "A reflectance is a flat surface's at normal incidence, and the colour is that of its mirror reflection in daylight. They and ε are means over polarisations. The film is free-standing and has that mean ε, and the sunlight is AM1.5G. The sphere is far smaller than the wavelength, and a value for a range is a mean over photon energy.", "r²SCAN puts the filled d bands of Cu too high, so any transitions from them begin too low, in a true metal by some tenths of an eV.", "The lowest plasmon is taken as the first energy at which ε₁ rises through zero with an ε₂ under 2, or under 5 if that zero is sharp. The strongest peak of energy loss can lie far higher. Over 8 eV ε₁ often grazes zero, so the plasmon can be many eV wide, and another zero could have counted. Its energy hasn't been tested against measurement."], "structure": {"cell": {"a": 4.213, "c": 7.844}, "sites": [["Pt", "1a", 0, 0, 0], ["Cu", "2d", "1/3", "2/3", 0.2133], ["Zn", "2c", 0, 0, 0.3292], ["Zn", "2d", "1/3", "2/3", 0.5416], ["Zn", "2d", "1/3", "2/3", 0.8814]], "relaxed_in": "r²SCAN", "starting_structure": "a calculated one from the Alexandria database"}, "values": {"unscreened_plasma_energy_of_free_electrons_eV": 7.49, "least_unscreened_plasma_energy_over_polarisations_eV": 6.7, "polarisation_of_plasmon_and_onset": "across c", "lowest_plasmon_eV": 13.22, "interband_onset_eV": null, "reflectance_percent": {"450 nm": 64, "550 nm": 63, "633 nm": 70, "650 nm": 72}, "permittivity_at_633_nm": {"ε1": -14, "ε2": 16}, "interband_ε2": {"0.5 eV": 42, "0.75 eV": 39, "1 eV": 43, "1.25 eV": 34, "1.5 eV": 25, "2 eV": 15, "3 eV": 12, "5 eV": 6.1}, "plasmonic_quality_−ε1/ε2_at_633_nm": 0.87, "colour_CIELAB": {"L*": 84, "a*": 3, "b*": 0, "C*": 3}, "sunlight_absorbed_by_an_opaque_piece_percent": 26, "daylight_through_a_10_nm_film_percent": 24, "width_of_hyperbolic_range_eV": 0.0, "absorption_of_a_small_sphere_in_water_um2_per_um3": {"400 to 700 nm": 15, "700 to 1350 nm": 2.8}, "mean_interband_ε2_from_800_to_2500_nm": 37}, "ground_state": {"method": "r²SCAN", "program": "dft", "energy_above_hull_meV_per_atom": 72, "magnetic_order": "none"}, "notes_on_the_results": {"notes": ["The free electrons' plasma energy is 7.49 eV (7.9 across c and 6.7 along c). The plasmon is given for light polarised across c, where the crystal conducts best. With the transitions between bands, the lowest plasmon lies at 13.22 eV, where that polarisation's ε₁ rises through zero and ε₂, with the free electrons' part, is 1.2.", "For light polarised across c, the ε₂ of the transitions between bands is already over 1 at 0.3 eV, the lowest energy that is looked at, so no onset is given. A clear window, in which it stays under 1 just above the plasmon, is looked for only where the plasmon lies under 5 eV.", "At 633 nm, depending on the polarisation, it reflects 72% across c and 66% along c, a contrast of 6 points.", "The absorption of a small sphere of it in water has no strong, clear peak between 0.5 and 5 eV, but rises to 88 μm² per μm³ by 5 eV. The sphere's plasmon needs ε₁ near −3.5 and a small ε₂."]}, "run_times": {"this_property": ["r²SCAN single point with independent-particle optics (9 atoms, 576 k-points, 110 bands, k·p interpolation between the k-points): 85 s on 4 vCPUs (AMD EPYC)."]}}